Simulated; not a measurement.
{"fragment": "cyclo[C(CH2CH2)CHCHCHCH]", "formula": "C7H8", "face": "Mo(110)", "about": "Part of a network of reactions for the thermal atomic layer deposition of Mo on itself. The slab was cut from the crystal at rev-vdW-DF2's lattice (a = 3.149 Å), and is 6.7 Å thick, with its lowest 50% of atoms held. In rev-vdW-DF2's tests of this slab with Cl, CO and an adatom, a finer k-mesh than the energies' moved an energy of adsorption by up to 0.03 eV (1.5%), a wider cell (where the site was the same) by 0.02 eV (0.8%), and more held layers by 0.02 eV (0.9%), where the percentages are of those energies' mean size. ", "method": "Plane-wave PAW DFT. rev-vdW-DF2 made the structures and vibrations, from starts that learned potentials proposed, and r²SCAN+rVV10, optB88-vdW and RPBE are single points on those structures. optB88-vdW is close kin to rev-vdW-DF2, so their agreement shows little, and RPBE has no dispersion, so it binds large fragments too weakly. A star marks what is adsorbed. Each fragment is alone in its cell on a clean face, where a film that grows is crowded and rough. Energies are electronic, with no zero-point energy unless they say so. The slab is Mo64, with its lowest 32 atoms held, in a cell of 1.12 nm² by 22.5 Å, with a dipole correction. Its k-mesh is 2×2 shifted for structures and 3×3 for energies, which are extrapolated from a Gaussian smearing of 0.2 eV. Each energy had a search for lower electronic states. rev-vdW-DF2's also tested for a magnet, and the other methods have spin only where it found one. Free molecules and solids were relaxed in rev-vdW-DF2 too, in cells and meshes of their own, and each method has one cutoff for them and the slab. Atoms count as bonded within 1.22 times the sum of their covalent radii plus 0.1 Å, and hollows of different stacking aren't told apart. Wavenumbers are with the slab held still, so by the reduced mass the stretch of a bond to one of its atoms is too low, by up to about half where that atom is much the lighter.", "search": "The learned potential PET-MAD relaxed 112 starts, which were made by docking it at random sites. It then tried 96 changes to the lowest. Another learned potential relaxed 144 more starts. DFT relaxed 5 of the proposed structures.", "known_errors": ["Against 9 binding energies of H, O and small molecules on Ru, Rh and Ir, derived from measurements, the mean absolute error was 0.33 eV (29% of the mean size) in rev-vdW-DF2, 0.49 (43%) in r²SCAN+rVV10, 0.33 (29%) in optB88-vdW and 0.29 (25%) in RPBE. In rev-vdW-DF2, all of them were too strong. RPBE's error is mostly that of NH₃ and two alkanes, which it binds too weakly or not at all. In rev-vdW-DF2, 7 differences between them of over 0.2 eV (0.61 on average) were 25% off, and 100% had the right sign. So rev-vdW-DF2 missed our pass mark (0.2 eV and 25%, with differences under 50% off and 85% right in sign). Trends between faces are barely tested. No measured case had a halogen, a precursor or a large ligand, or was on Mo or a compound.", "A random 75 early fragments were searched again, about three times as hard and from another seed. In rev-vdW-DF2 that found a state over 0.1 eV lower (3% of a mean formation energy) in 6 of them, by at most 0.8 eV. The larger ones among them had had about 50 to 65 starts on PET-MAD, where later ones have 112."], "first_starts_that_became_something_else_on_PET-MAD": {"cyclo[C(CH2CH2)CCHCHCH]* + H*": 8, "[CH]1[CH][CH][C]2([CH]1)[CH2][CH2]2*": 6, "cyclo[C(CH2CH2)CCCHCH]* + 2 H*": 3, "cyclo[C(CH2CH2)CHCCHCH]* + H*": 2, "others": 4}, "formation_energy_eV": {"reaction": "7 CH4(g) → cyclo[C(CH2CH2)CHCHCHCH]* + 10 H2(g)", "rev-vdW-DF2": 4.65, "r²SCAN+rVV10": 5.34, "optB88-vdW": 4.82, "RPBE": 7.35, "range": "2.70 eV, 49% of their mean size (0.69 eV without RPBE)", "signs": "agree"}, "in_rev-vdW-DF2": {"bonded": "C to 2 Mo (×5); H to 1 Mo; C to 1 Mo", "bonds_to_the_slab_Å": {"C1–Mo(s)": [2.32, 2.42], "H2–Mo(s)": [2.12], "C7–Mo(s)": [2.24], "C8–Mo(s)": [2.39, 2.52], "C10–Mo(s)": [2.33, 2.53], "C12–Mo(s)": [2.37, 2.5], "C14–Mo(s)": [2.44, 2.51]}, "own_bonds_Å": {"C1–C4": 1.54, "C4–C7": 1.5, "C7–C8": 1.45, "C8–C10": 1.48, "C10–C12": 1.5, "C7–C14": 1.45, "C12–C14": 1.48}, "bader_charge_e": -1.38, "bader_charges_e": {"C1": -0.4, "C4": 0.06, "C7": -0.15, "C8": -0.26, "C10": -0.27, "C12": -0.27, "C14": -0.24}, "work_function_eV": {"clean": 4.84, "with_it": 4.03}, "d_band_centre_of_the_bonded_atoms_when_clean_eV": -0.21, "largest_move_of_a_slab_atom_Å": 0.11, "wavenumbers_cm-1": "128 136 138 243 254 264 298 341 365 422 464 532 549 653 707 737 761 787 854 869 882 897 931 941 995 1044 1092 1128 1179 1209 1214 1247 1260 1306 1349 1378 1408 2565 2844 2912 2920 3014 3037 3043 3051", "poses_and_their_eV_above_it_on_the_structures_mesh": [["C to 2 Mo (×5); H to 1 Mo; C to 1 Mo", 0.0], ["C to 3 Mo (×2); H to 1 Mo; C to 1 Mo (×4); C to 2 Mo", 0.02], ["C to 2 Mo (×5); H to 1 Mo; C to 1 Mo", 0.03], ["C to 3 Mo; H to 1 Mo (×2); C to 1 Mo (×4); C to 2 Mo (×2)", 0.16]], "structure_Å": "C1 0.00 0.00 2.02; H2 -1.10 0.28 2.14; H3 0.48 0.85 2.54; C4 0.25 -1.30 2.81; H5 1.33 -1.54 2.81; H6 -0.04 -1.15 3.87; C7 -0.51 -2.49 2.27; C8 -1.94 -2.54 2.10; H9 -2.57 -1.73 2.48; C10 -2.40 -3.95 2.04; H11 -3.24 -4.26 2.66; C12 -1.15 -4.79 2.05; H13 -1.14 -5.69 2.67; C14 -0.02 -3.84 2.13; H15 0.96 -4.12 2.53; Mo(s) -1.39 0.11 0.04; Mo(s) 1.29 0.01 0.09; Mo(s) -0.50 -2.56 0.03; Mo(s) -3.25 -2.57 0.10; Mo(s) -2.32 -5.11 0.02; Mo(s) 0.38 -5.14 0.11"}, "run_times": ["a search for a fragment's poses with the learned potential PET-MAD (79 atoms): 304 s on 16 vCPUs (AMD EPYC).", "relaxations with a learned potential, and not DFT (79 atoms): 20 s on one shared H100.", "rev-vdW-DF2 relaxation of a slab, 6 runs (64 to 79 atoms): 29 to 272 s each on 16 vCPUs (AMD EPYC, Intel Xeon).", "rev-vdW-DF2 single point on a slab, with a search for lower electronic states, 4 runs (64 to 79 atoms): 19 to 915 s each on 16 vCPUs (AMD EPYC, Intel Xeon).", "r²SCAN+rVV10 single point on a slab, with a search for lower electronic states, 2 runs (64 to 79 atoms): 123 to 180 s each on 16 vCPUs (AMD EPYC, Intel Xeon).", "optB88-vdW single point on a slab, with a search for lower electronic states, 2 runs (64 to 79 atoms): 37 to 74 s each on 16 vCPUs (AMD EPYC, Intel Xeon).", "RPBE single point on a slab, with a search for lower electronic states, 2 runs (64 to 79 atoms): 32 to 38 s each on 16 vCPUs (AMD EPYC).", "rev-vdW-DF2 force constants of an adsorbate by finite differences in the DFT code, 3 runs (79 atoms): 343 to 422 s each on 16 vCPUs (AMD EPYC)."]}